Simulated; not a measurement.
{"formula": "Ag2CdSiTeSe3", "space_group": "Cm", "property": "point defect", "of": {"defect": "Sr on Ag's site"}, "method": {"name": "r²SCAN+rVV10 supercell at one k-point, searched from several starting structures in PBEsol, corrected for its size, and set against HSE06's band edges", "program": "VASP 6.6.1, with our DFT code for the band edges and the permittivity, and pydefect 0.10.1 for the correction"}, "notes": ["Charges from +1 to −1 were calculated, in a supercell of 48 atoms whose images lie 11.1 Å apart. There, at one mean-value k-point, away from Γ, VASP relaxed eleven defect structures with PBEsol, and then, with r²SCAN+rVV10, the best at each charge that the defect held. A relaxation stops, often at its first step in the second functional, once it is predicted to gain under 4 meV more in the first or 8 meV in the second, and that gain is counted. One that runs out of steps may have up to 50 meV left. The size correction (after Kumagai and Oba) uses a static permittivity of 9.7 to 11.2 by axis.", "Only the nearest neighbours are listed, so longer bonds may be left out.", "The remaining notes are on the crystal's structure and ground state.", "r²SCAN+rVV10 puts Cu's and Ag's filled d levels too high, so such a compound's gap is typically 0.6 to 1.1 eV too narrow, and can close."], "caution": "Some of these results are doubtful; see the notes after them.", "structure": {"cell": {"a": 8.453, "b": 8.272, "c": 7.328, "beta": 124.04}, "sites": [["Ag", "4b", 0, 0.2284, 0], ["Cd", "2a", 0.4725, 0, 0.4823], ["Si", "2a", 0.965, 0, 0.4795], ["Te", "2a", 0.3234, 0, 0.7419], ["Se", "2a", 0.8543, 0, 0.7006], ["Se", "4b", 0.3675, 0.2787, 0.2518]], "relaxed_in": "r²SCAN+rVV10", "starting_structure": "a calculated one from the Open Quantum Materials Database"}, "values": {"host_band_gap_eV": 1.21, "stable_charges": [1, 0], "transition_levels": [{"charges": "+1/0", "above_valence_band_eV": 1.19, "below_conduction_band_eV": 0.02, "kind": "shallow donor"}], "formation_energy_with_fermi_level_at_valence_band_top_eV": {"+1": 0.74, "0": 1.93}, "formation_energy_with_fermi_level_in_mid_gap_eV": 1.34, "growth_for_these_energies": {"favours_the_defect": "most", "chemical_potentials_from_elements_at_0_K_eV": {"Sr": -4.22, "Ag": 0.0}, "in_equilibrium_with": ["the phases into which the crystal would decompose, in its place", "solid Ag₂Te from the Materials Project", "solid SiSe₂ (structure by analogy)", "solid Cd₄SiSe₆ from the Materials Project", "solid CdTe from the Materials Project", "solid Sr₂Si₂Se₅ (structure by analogy)"]}}, "ground_state": {"method": "r²SCAN+rVV10", "program": "our DFT code", "energy_above_hull_meV_per_atom": 62, "magnetic_order": "none"}, "notes_on_the_results": {"notes": ["Aligned by the mean electrostatic potential, HSE06's valence-band top lies 0.34 eV below r²SCAN+rVV10's, and its conduction-band bottom 0.22 eV above r²SCAN+rVV10's, whose gap is 0.65 eV with the supercell's settings. These values leave out spin–orbit coupling, which hardly changes the ground state's gap. Unless it is said below, a deep level stays put while those edges move, so its depth changes by that edge's shift.", "The level (+1/0) is shallow: no deeper state of its electron was found by a search that began in PBEsol, and a hydrogen-like model with a calculated band mass of 0.13 free-electron masses binds it by roughly 0.016 eV.", "At a charge of +1, it has 3 Se at 2.90 to 2.93 Å, 1 Te at 3.13 Å and 1 Ag at 3.36 Å, where Ag had 3 Se at 2.61 to 2.64 Å and 1 Te at 2.77 Å, and lies 0.4 Å off the site.", "These energies put the crystal 62 meV per atom above its competing phases of other formulas, so it is taken as level with them, which narrows the chemical potentials' range or fixes them.", "At a charge of −1 at least one starting structure didn't settle, or rearranged the whole cell, and is left out. At a charge of −1 the extra electrons spread widely from each of the search's usual starting structures that settled in PBEsol, whose conduction band lies too low. So four distorted starting structures were relaxed again at a k-point where that band lies 0.34 eV higher. The lowest structure that kept those electrons localised was relaxed in r²SCAN+rVV10 at the usual k-point, and kept them there too.", "With the Fermi level at the valence-band top, the formation energy is 4.03 eV at a charge of −1. By these runs that charge is never stable, and in a larger cell the defect may not keep it.", "No growth is in equilibrium with so unstable a crystal. Its own atoms' chemical potentials are on average 0.06 eV higher than those that are used, and one element's may be many times that, which would shift the formation energies, but not the levels."], "on_the_method": {"known_error": "Twenty donors' levels were 0.15 eV from measured ones on average, but the seven deeper than 0.1 eV were 0.4 off and the worst 1.4; formation energies were 0.5 eV off for Schottky and Frenkel pairs, nearly all in halides, and a like calculation of neutral oxygen vacancies was 0.8 eV off."}}, "run_times": {"this_property": ["Our DFT code, r²SCAN single point, 2 runs (8 atoms): 11 s (45 k-points) and 22 s (180 k-points) on 4 vCPUs (AMD EPYC).", "Our DFT code, r²SCAN single point with band energies (8 atoms, 120 k-points, bands at 195 k-points): 22 s on 16 vCPUs (AMD EPYC).", "Our DFT code, r²SCAN single point with band energies, 2 runs (8 atoms, 120 k-points, bands at 15 k-points): 28 to 32 s each on 4 vCPUs (Intel Xeon).", "Our DFT code, HSE06 single point with band energies (8 atoms, 75 k-points, bands at 1 k-point): 80 s on 16 vCPUs (AMD EPYC).", "Our DFT code, r²SCAN single point with band energies (8 atoms, 100 k-points, bands at 4 k-points): 17 s on 4 vCPUs (AMD EPYC).", "Our DFT code, r²SCAN DFPT Γ-point phonons, permittivity and Born charges with their ground state (8 atoms, 180 k-points, further k-points of its own for the field's response): 2.6 min on 16 vCPUs (AMD EPYC).", "pydefect, finite-size charge corrections, 13 runs: 2 to 3 s each on 4 vCPUs (AMD EPYC), summing to 36 s.", "Its runs, timed or not, include those on the perfect crystal, and any on an element, but not those behind its hull of competing phases."]}}